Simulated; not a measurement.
{"material": "amorphous SiO₂/largely crystalline HfO₂ with an oxide layer of 75% W and 25% Pb", "family": "dipole layers between amorphous silica and largely crystalline hafnia", "design": {"dopant": "Pb", "codopant": "W", "share": 75}, "added_cations_1e14_per_cm2": {"Pb": 1.81, "W": 5.44}, "method": "Learned potentials made this structure. NEP89 quenched the two films, and PET-MAD relaxed them, and then, with every mass set to 25 u, melted the middle of the stack at 5000 K, held it at 3200 K for 4.5 ps, cooled it to 1400 K in 9 ps and then to 100 K, and relaxed it. r²SCAN at 500 eV (PAW, Γ point, dipole correction) then relaxed it for up to 12 steps, towards 0.12 eV/Å. Atoms tagged 0 stayed where the potentials put them, and those tagged 2 moved as one body. The undoped stacks' and crystalline oxides' values were calculated beforehand in the DFT code, with the same PAW files. A threshold shift is the vacuum step of a blank, which is the same stack with a layer of HfO₂, less this stack's.", "check_against_measurements": "This method missed its check: for six elements, differences between mean shifts were 0.32 V off, where 0.25 was allowed and predicting no change gives 0.44. That supports a large change's direction, and not its size. The other quantities are unchecked. No measured shift was compared for Pb. No measured shift was compared for W.", "limits": "There is no silicon channel, gate metal or fixed charge, and the layer was put at the interface by hand. The potentials have no explicit long-range electrostatics. PET-MAD's energies favour large dipoles more than r²SCAN's do, so it probably exaggerates differences between layers. The slab's free faces can set its gap. The melt's height is fixed by an assumed volume for each oxide, which the added thickness mostly repeats.", "note": "This is one small glass. Its step scatters from glass to glass by 0.6 to 1.2 V, depending on the layer, so only the mean of many is a prediction. A state's shares are as the DFT code divides it among the atoms, and another division would give other shares.", "zero_of_the_shifts": "The blank only adds HfO₂ to HfO₂, which should shift nothing, yet its vacuum step lies 0.26 ± 0.05 V from that of the stack with no layer, for an unknown cause. So the zero of these shifts is unsure by about that much, and those from the blank were mostly more negative than the measured ones.", "threshold_shift_of_all_cells_V": {"mean": -0.523, "standard_error": 0.065, "cells": 128, "mean_from_the_stack_with_no_layer": -0.258}, "r2SCAN": {"vacuum_step_hafnia_less_silica_eV": -1.911, "slab_gap_eV": 3.375, "highest_filled_state_shares": {"O": 0.91, "Si": 0.01, "Hf": 0.01, "Pb": 0.04, "W": 0.02}, "lowest_empty_state_shares": {"O": 0.38, "Si": 0.03, "Hf": 0.0, "Pb": 0.03, "W": 0.56}, "threshold_shift_V": 0.231, "largest_force_left_eV_per_angstrom": 1.191, "dopants": {"Pb": {"effective_coordination_number": 3.8, "oxygen_bond_angstrom": 2.445, "share_of_its_oxygens_on_Si": 0.38, "share_of_its_oxygens_on_Hf": 0.12}, "W": {"effective_coordination_number": 4.5, "oxygen_bond_angstrom": 1.834, "share_of_its_oxygens_on_Si": 0.41, "share_of_its_oxygens_on_Hf": 0.26}}, "Si_O_Si_bridges": 42, "oxygens_on_one_Si": 12, "O_O_bonds": 0}, "structure_from_the_learned_potentials": {"cell_angstrom": [10.5, 10.5, 31.0], "elements": "O O Si O O Si O Si Si O O O Si O O O O O O O O O O Si O O O O O Si Si O Si Si O O O O Si O O O O Si Si O Si Si Si O O Si Si O Si O O O Si O O O Si O Si O O Si O O O Si O O Hf O O O Hf O Hf O O O O O O Hf O O Hf O O O O O Hf O Hf O Hf O Hf O Hf Hf O Hf Hf Hf O Hf O O Hf O O Hf O Hf O Hf O O O O O O O O Hf Hf O Hf O O O O Hf O Hf O O O O O O O O O O Pb O W O O W W W O O O O W O W O O Pb O O O", "tags": "1011100100000111101111000110011001011110001000101000001011010010000110101212212112111221121111211222112222122221212121221122122111121112222112121111111111111111111111111111", "positions_angstrom": [[7.584, 8.971, 11.659], [4.267, 9.809, 9.017], [3.172, 0.71, 12.422], [9.263, 2.999, 14.334], [9.677, 10.461, 11.569], [1.011, 0.326, 6.97], [6.202, 9.382, 7.096], [6.266, 1.597, 12.753], [4.406, 6.244, 7.438], [1.91, 1.123, 5.868], [3.037, 5.492, 7.829], [6.726, 3.792, 5.409], [10.164, 8.204, 6.857], [1.155, 6.405, 10.118], [6.725, 3.023, 13.467], [3.222, 9.667, 12.888], [8.638, 3.389, 11.766], [7.624, 4.59, 7.827], [2.478, 8.728, 10.558], [9.14, 8.107, 13.508], [1.943, 1.284, 13.323], [2.868, 0.75, 10.788], [8.337, 10.475, 8.087], [10.288, 6.881, 9.398], [7.386, 8.302, 9.135], [1.711, 3.881, 9.51], [7.268, 0.439, 13.388], [5.408, 3.419, 7.69], [9.9, 5.67, 8.392], [3.182, 8.348, 11.991], [8.173, 6.891, 14.099], [10.489, 1.35, 7.675], [3.357, 1.663, 6.395], [1.82, 5.028, 10.61], [8.288, 2.269, 6.755], [3.408, 5.175, 11.036], [4.891, 5.6, 13.014], [1.6, 10.001, 15.426], [7.726, 7.761, 10.605], [9.252, 4.658, 5.905], [2.946, 2.609, 7.676], [0.332, 9.541, 6.244], [4.721, 7.907, 11.819], [2.288, 4.052, 8.004], [7.985, 3.82, 6.437], [8.599, 2.178, 9.391], [7.712, 2.748, 10.6], [4.647, 9.438, 7.476], [2.782, 10.069, 9.619], [0.233, 6.815, 6.222], [1.908, 10.267, 8.194], [6.268, 4.406, 8.68], [8.918, 1.454, 7.993], [4.84, 5.424, 6.072], [1.018, 0.721, 14.574], [10.433, 8.205, 8.471], [1.359, 4.722, 12.148], [6.621, 3.862, 10.123], [7.622, 9.087, 7.75], [9.217, 7.134, 10.562], [4.16, 0.255, 6.623], [5.475, 5.844, 8.647], [8.257, 3.733, 13.324], [4.175, 7.852, 7.229], [10.364, 5.351, 6.86], [8.543, 8.26, 6.697], [1.026, 4.237, 7.003], [5.78, 6.854, 12.432], [6.781, 6.568, 11.19], [4.233, 2.712, 5.479], [6.744, 1.596, 11.204], [5.255, 3.833, 6.094], [8.625, 5.668, 20.87], [6.659, 0.779, 25.531], [6.78, 2.434, 21.472], [6.662, 4.278, 25.541], [1.408, 0.777, 25.532], [5.441, 0.82, 21.875], [2.703, 9.519, 25.162], [7.751, 0.519, 19.095], [6.809, 6.144, 21.468], [9.429, 2.527, 23.772], [5.554, 2.585, 19.924], [6.459, 2.611, 17.015], [1.508, 6.97, 17.312], [9.1, 7.779, 25.584], [6.707, 6.025, 23.579], [4.261, 4.249, 19.972], [5.854, 4.284, 21.883], [6.704, 9.529, 23.574], [1.712, 5.987, 21.413], [0.25, 0.775, 21.923], [2.985, 6.107, 19.722], [5.514, 7.788, 21.966], [6.708, 2.535, 23.577], [0.262, 7.701, 21.885], [9.817, 4.21, 19.816], [1.456, 6.023, 23.579], [2.706, 2.523, 25.165], [6.66, 7.78, 25.533], [6.733, 9.585, 21.506], [7.914, 8.048, 21.113], [7.955, 9.525, 25.158], [4.176, 9.521, 23.772], [0.042, 0.777, 24.058], [7.956, 2.525, 25.162], [2.892, 9.55, 19.838], [7.956, 6.026, 25.164], [2.704, 6.02, 25.167], [0.041, 7.776, 24.058], [3.849, 7.773, 25.589], [4.153, 0.747, 20.094], [3.854, 4.271, 25.591], [8.749, 7.252, 18.283], [5.29, 7.773, 24.062], [8.489, 2.849, 20.588], [4.178, 6.023, 23.779], [9.438, 0.917, 20.302], [1.407, 7.772, 25.534], [0.044, 4.276, 24.062], [2.952, 4.307, 21.563], [1.555, 9.529, 21.392], [9.1, 0.773, 25.583], [9.427, 9.527, 23.766], [5.5, 6.058, 19.994], [3.848, 0.768, 25.585], [1.458, 2.533, 23.578], [2.763, 7.784, 21.659], [0.374, 4.238, 21.8], [10.369, 9.505, 19.986], [4.19, 7.844, 20.191], [5.295, 4.275, 24.066], [3.061, 2.496, 19.83], [1.721, 2.518, 21.411], [2.74, 0.741, 21.665], [4.18, 2.525, 23.778], [1.454, 9.524, 23.575], [9.104, 4.274, 25.585], [5.29, 0.773, 24.059], [0.412, 5.986, 19.819], [9.579, 7.51, 20.16], [1.411, 4.276, 25.54], [0.345, 2.357, 19.878], [9.428, 6.026, 23.775], [4.896, 0.646, 18.138], [0.801, 2.039, 15.552], [8.289, 5.361, 13.514], [2.48, 7.165, 12.93], [6.91, 10.371, 16.359], [4.174, 7.757, 18.086], [3.853, 4.612, 17.926], [5.053, 4.104, 15.905], [6.635, 7.32, 13.739], [6.608, 0.952, 17.653], [0.043, 3.822, 17.664], [5.437, 9.489, 20.042], [3.013, 5.361, 12.926], [8.02, 5.865, 17.243], [9.827, 2.977, 16.243], [3.693, 6.268, 15.826], [8.231, 4.692, 18.596], [8.599, 4.487, 16.122], [9.999, 0.16, 14.122], [3.195, 6.394, 17.498], [8.96, 1.701, 17.005], [8.757, 9.901, 12.88], [6.296, 5.901, 17.025], [8.545, 6.973, 15.672], [0.165, 8.702, 16.491], [4.644, 1.377, 12.81], [2.903, 4.219, 14.211], [8.022, 0.629, 21.717]]}, "structure_after_r2SCAN": {"cell_angstrom": [10.5, 10.5, 31.0], "elements": "O O Si O O Si O Si Si O O O Si O O O O O O O O O O Si O O O O O Si Si O Si Si O O O O Si O O O O Si Si O Si Si Si O O Si Si O Si O O O Si O O O Si O Si O O Si O O O Si O O Hf O O O Hf O Hf O O O O O O Hf O O Hf O O O O O Hf O Hf O Hf O Hf O Hf Hf O Hf Hf Hf O Hf O O Hf O O Hf O Hf O Hf O O O O O O O O Hf Hf O Hf O O O O Hf O Hf O O O O O O O O O O Pb O W O O W W W O O O O W O W O O Pb O O O", "tags": "1011100100000111101111000110011001011110001000101000001011010010000110101212212112111221121111211222112222122221212121221122122111121112222112121111111111111111111111111111", "positions_angstrom": [[7.593, 8.95, 11.653], [4.267, 9.809, 9.017], [3.156, 0.728, 12.413], [9.346, 3.049, 14.06], [9.563, 10.628, 11.506], [1.011, 0.326, 6.97], [6.202, 9.382, 7.096], [6.232, 1.624, 12.706], [4.406, 6.244, 7.438], [1.91, 1.123, 5.868], [3.037, 5.492, 7.829], [6.726, 3.792, 5.409], [10.164, 8.204, 6.857], [1.152, 6.434, 10.129], [6.718, 3.083, 13.354], [3.297, 9.695, 12.858], [8.631, 3.372, 11.647], [7.624, 4.59, 7.827], [2.427, 8.786, 10.554], [9.144, 8.176, 13.537], [1.895, 1.232, 13.325], [2.871, 0.792, 10.775], [8.337, 10.475, 8.087], [10.288, 6.881, 9.398], [7.386, 8.302, 9.135], [1.768, 3.936, 9.544], [7.226, 0.484, 13.374], [5.408, 3.419, 7.69], [9.9, 5.67, 8.392], [3.125, 8.353, 11.983], [8.172, 6.894, 13.92], [10.489, 1.35, 7.675], [3.357, 1.663, 6.395], [1.853, 5.089, 10.662], [8.288, 2.269, 6.755], [3.401, 5.275, 11.143], [4.876, 5.59, 13.038], [1.486, 9.982, 15.451], [7.71, 7.736, 10.586], [9.252, 4.658, 5.905], [2.946, 2.609, 7.676], [0.332, 9.541, 6.244], [4.662, 7.884, 11.75], [2.288, 4.052, 8.004], [7.985, 3.82, 6.437], [8.599, 2.178, 9.391], [7.663, 2.724, 10.549], [4.647, 9.438, 7.476], [2.78, 10.089, 9.621], [0.233, 6.815, 6.222], [1.908, 10.267, 8.194], [6.268, 4.406, 8.68], [8.918, 1.454, 7.993], [4.84, 5.424, 6.072], [0.96, 0.705, 14.57], [10.433, 8.205, 8.471], [1.355, 4.797, 12.213], [6.588, 3.861, 10.12], [7.622, 9.087, 7.75], [9.198, 7.11, 10.554], [4.16, 0.255, 6.623], [5.475, 5.844, 8.647], [8.248, 3.808, 13.163], [4.175, 7.852, 7.229], [10.364, 5.351, 6.86], [8.543, 8.26, 6.697], [1.026, 4.237, 7.003], [5.704, 6.838, 12.361], [6.721, 6.567, 11.119], [4.233, 2.712, 5.479], [6.687, 1.58, 11.156], [5.255, 3.833, 6.094], [7.849, 5.402, 20.46], [5.86, 0.495, 25.023], [5.978, 2.144, 20.945], [5.863, 3.994, 25.033], [0.609, 0.493, 25.024], [4.634, 0.531, 21.348], [1.904, 9.235, 24.654], [7.038, 0.102, 18.543], [6.012, 5.876, 20.97], [8.63, 2.242, 23.264], [4.795, 2.282, 19.368], [5.99, 1.723, 16.173], [0.885, 6.497, 16.812], [8.302, 7.494, 25.076], [5.908, 5.741, 23.071], [3.503, 3.98, 19.48], [5.03, 3.996, 21.343], [5.905, 9.244, 23.066], [0.963, 5.717, 20.909], [-0.544, 0.497, 21.416], [2.249, 5.787, 19.186], [4.687, 7.508, 21.435], [5.909, 2.251, 23.069], [-0.482, 7.462, 21.431], [9.021, 3.972, 19.402], [0.657, 5.739, 23.071], [1.907, 2.238, 24.657], [5.861, 7.496, 25.025], [5.919, 9.298, 20.999], [7.137, 7.763, 20.759], [7.156, 9.241, 24.65], [3.377, 9.237, 23.264], [-0.757, 0.492, 23.55], [7.157, 2.24, 24.654], [2.116, 9.246, 19.291], [7.157, 5.741, 24.656], [1.906, 5.736, 24.659], [-0.758, 7.491, 23.55], [3.05, 7.488, 25.081], [3.355, 0.471, 19.546], [3.055, 3.987, 25.083], [7.956, 7.068, 17.953], [4.491, 7.489, 23.554], [7.69, 2.55, 20.066], [3.379, 5.739, 23.271], [8.667, 0.642, 19.777], [0.609, 7.488, 25.026], [-0.754, 3.992, 23.554], [2.174, 4.029, 21.061], [0.784, 9.244, 20.881], [8.302, 0.489, 25.075], [8.628, 9.243, 23.258], [4.766, 5.785, 19.451], [3.05, 0.483, 25.077], [0.659, 2.248, 23.07], [2.005, 7.501, 21.107], [-0.407, 3.954, 21.314], [9.632, 9.232, 19.5], [3.417, 7.539, 19.618], [4.496, 3.991, 23.558], [2.289, 2.233, 19.318], [0.939, 2.242, 20.903], [1.952, 0.454, 21.123], [3.382, 2.241, 23.27], [0.655, 9.24, 23.067], [8.305, 3.99, 25.077], [4.491, 0.489, 23.551], [-0.371, 5.771, 19.394], [8.788, 7.27, 19.767], [0.612, 3.991, 25.032], [-0.437, 2.091, 19.393], [8.63, 5.742, 23.267], [4.034, 0.305, 17.596], [0.635, 2.023, 15.529], [8.366, 5.432, 13.198], [2.419, 7.209, 12.877], [6.081, 9.425, 16.077], [3.494, 7.384, 17.462], [3.263, 4.344, 17.363], [4.973, 3.646, 15.419], [6.636, 7.313, 13.614], [5.799, 0.243, 17.147], [-0.555, 3.846, 17.401], [4.684, 9.189, 19.474], [2.99, 5.333, 13.06], [7.472, 5.669, 16.802], [9.496, 2.842, 15.986], [2.879, 5.905, 15.031], [7.431, 4.478, 18.168], [7.956, 4.15, 15.74], [9.947, 0.143, 14.081], [2.587, 6.01, 16.823], [8.694, 1.478, 16.636], [8.708, 9.968, 12.807], [5.81, 5.868, 16.311], [8.515, 6.697, 15.481], [-0.124, 8.637, 16.185], [4.619, 1.434, 12.823], [3.172, 3.738, 13.802], [7.213, 0.341, 21.161]]}, "run_times": ["melt and quench of 2 cells with the learned potential PET-MAD, 64 runs (172 atoms): 2,232 to 5,396 s each on 4 vCPUs (AMD EPYC, Intel Xeon).", "r²SCAN relaxation, 128 runs (172 atoms): 120 to 1,000 s each on 16 vCPUs (AMD EPYC, Intel Xeon).", "HSE06 single point, 4 runs (172 atoms): 479 to 562 s each on 16 vCPUs (AMD EPYC)."]}